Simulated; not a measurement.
{"fragment": "SiI3", "formula": "SiI3", "face": "tetragonal MoSi₂(112)", "about": "Part of a network of reactions for the thermal atomic layer deposition of MoSi2 on itself. The slab was cut from the crystal at rev-vdW-DF2's lattice (a = 3.215, c = 7.867 Å), and is 8.3 Å thick, with its lowest 57% of atoms held and Si outermost. In rev-vdW-DF2 it had the lowest surface energy of 19 endings of 9 low-index faces that aren't polar, each in its smallest cell, at chemical potentials midway between those of the film's equilibria with its two neighbouring solids. In rev-vdW-DF2's tests of this slab with Cl, CO and an adatom, a finer k-mesh than the energies' moved an energy of adsorption by up to 0.02 eV (1.8%), a wider cell (where the site was the same) by 0.03 eV (2.3%), and more held layers by 0.09 eV (7.4%), where the percentages are of those energies' mean size. Its outer atoms shift off their symmetric places, in patterns that lie within 0.02 eV a cell of one another. The film is taken to be this form of the crystal, though it may grow in another, or be amorphous.", "method": "Plane-wave PAW DFT. rev-vdW-DF2 made the structures and vibrations, from starts that learned potentials proposed, and r²SCAN+rVV10, optB88-vdW and RPBE are single points on those structures. optB88-vdW is close kin to rev-vdW-DF2, so their agreement shows little, and RPBE has no dispersion, so it binds large fragments too weakly. A star marks what is adsorbed. Each fragment is alone in its cell on a clean face, where a film that grows is crowded and rough. Energies are electronic, with no zero-point energy unless they say so. The slab is Mo24Si60, with its lowest 48 atoms held, in a cell of 1.24 nm² by 25 Å, with a dipole correction. Its k-mesh is 2×2 shifted for structures and 3×3 for energies, which are extrapolated from a Gaussian smearing of 0.2 eV. Each energy had a search for lower electronic states. rev-vdW-DF2's also tested for a magnet, and the other methods have spin only where it found one. Free molecules and solids were relaxed in rev-vdW-DF2 too, in cells and meshes of their own, and each method has one cutoff for them and the slab. Atoms count as bonded within 1.22 times the sum of their covalent radii plus 0.1 Å, and hollows of different stacking aren't told apart. Wavenumbers are with the slab held still, so by the reduced mass the stretch of a bond to one of its atoms is too low, by up to about half where that atom is much the lighter.", "search": "The learned potential PET-MAD relaxed 112 starts, which were made by docking it at random sites. It then tried 64 changes to the lowest. Another learned potential relaxed 144 more starts. DFT relaxed 5 of the proposed structures.", "known_errors": ["Against 9 binding energies of H, O and small molecules on Ru, Rh and Ir, derived from measurements, the mean absolute error was 0.33 eV (29% of the mean size) in rev-vdW-DF2, 0.49 (43%) in r²SCAN+rVV10, 0.33 (29%) in optB88-vdW and 0.29 (25%) in RPBE. In rev-vdW-DF2, all of them were too strong. RPBE's error is mostly that of NH₃ and two alkanes, which it binds too weakly or not at all. In rev-vdW-DF2, 7 differences between them of over 0.2 eV (0.61 on average) were 25% off, and 100% had the right sign. So rev-vdW-DF2 missed our pass mark (0.2 eV and 25%, with differences under 50% off and 85% right in sign). Trends between faces are barely tested. No measured case had a halogen, a precursor or a large ligand, or was on Mo or a compound.", "A random 75 early fragments were searched again, about three times as hard and from another seed. In rev-vdW-DF2 that found a state over 0.1 eV lower (3% of a mean formation energy) in 6 of them, by at most 0.8 eV. The larger ones among them had had about 50 to 65 starts on PET-MAD, where later ones have 112."], "first_starts_that_became_something_else_on_PET-MAD": {"SiI2* + I*": 28, "SiI* + 2 I*": 8, "3 I* + Si*": 6}, "formation_energy_eV": {"reaction": "3 HI(g) + SiH4(g) → SiI3* + 3.5 H2(g)", "rev-vdW-DF2": -3.58, "r²SCAN+rVV10": -3.71, "optB88-vdW": -3.73, "RPBE": -2.41, "range": "1.32 eV, 39% of their mean size (0.15 eV without RPBE)", "signs": "agree"}, "in_rev-vdW-DF2": {"bonded": "Si to 1 Si", "bonds_to_the_slab_Å": {"Si2–Si(s)": [2.35]}, "own_bonds_Å": {"I1–Si2": 2.49, "Si2–I3": 2.49, "Si2–I4": 2.48}, "bader_charge_e": -0.27, "bader_charges_e": {"I1": -0.44, "Si2": 1.04, "I3": -0.43, "I4": -0.44}, "work_function_eV": {"clean": 4.58, "with_it": 4.89}, "largest_move_of_a_slab_atom_Å": 0.08, "wavenumbers_cm-1": "6 14 15 43 45 48 73 76 127 349 353 370", "structure_Å": "I1 0.00 0.00 3.11; Si2 -2.39 -0.03 2.42; I3 -3.47 2.09 3.15; I4 -3.48 -1.97 3.52; Si(s) -2.46 -0.12 0.07"}, "run_times": ["a search for a fragment's poses with the learned potential PET-MAD (88 atoms): 371 s on 16 vCPUs (AMD EPYC).", "relaxations with a learned potential, and not DFT (88 atoms): 24 s on one shared H100.", "rev-vdW-DF2 relaxation of a slab, 6 runs (84 to 88 atoms): 23 to 131 s each on 16 vCPUs (AMD EPYC).", "rev-vdW-DF2 single point on a slab, with a search for lower electronic states, 3 runs (84 to 88 atoms): 16 to 323 s each on 16 vCPUs (AMD EPYC).", "r²SCAN+rVV10 single point on a slab, with a search for lower electronic states, 2 runs (84 to 88 atoms): 92 to 117 s each on 16 vCPUs (AMD EPYC).", "optB88-vdW single point on a slab, with a search for lower electronic states, 2 runs (84 to 88 atoms): 29 to 55 s each on 16 vCPUs (AMD EPYC).", "RPBE single point on a slab, with a search for lower electronic states, 2 runs (84 to 88 atoms): 36 to 41 s each on 16 vCPUs (AMD EPYC).", "rev-vdW-DF2 force constants of an adsorbate by finite differences in the DFT code (88 atoms): 283 s on 16 vCPUs (AMD EPYC)."]}